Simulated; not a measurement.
{"property": "the formation energy and dipole of a step, from a vicinal face", "crystal": "fcc Ni", "terrace": "(100)", "step": "the step along [011]", "vicinal_face": "(7 -1 1)", "PBEsol_sizes_ang": {"terraces' width": 8.57, "step's period": 2.45, "step's height": 1.73}, "series": ["The step along [011] on Ni(100), by the terraces' width", "The step along [011] between (100) terraces, on the (7 -1 1) faces of fcc crystals, by the crystal"], "method": "Plane-wave PAW DFT in VASP 6.6.1, in r²SCAN+rVV10, PBEsol, RPBE and LDA, with the dataset Ni (made for PBE), a cutoff of 400 eV and 0.3 eV of first-order Methfessel–Paxton smearing, from which the energies are extrapolated to none. In rVV10, b is 11.95. PBEsol relaxed the atoms, keeping their symmetry, until no force passed 0.008 eV/Å, with rough real-space projectors and 39 k-points in the whole zone. Each method's energy is a single point on that structure, stretched to the method's own bulk lattice, on 189 k-points in PBEsol and as dense a mesh in the others. Each slab's energy includes a small correction for the truncation of its Ewald sum. The runs began ferromagnetic, with collinear spins. There is no spin–orbit, zero-point or thermal term. No reconstruction was tried, though some real faces and edges have one.", "definitions": "A vicinal face is a regular staircase of terraces and steps, each one layer high. The step's energy is the face's energy less that of its terraces, for each period or length of step, so it includes the steps' interaction at this spacing. The terraces' part is read from a straight line through the energies of relaxed flat slabs of 5 to 15 layers, whose single points have 2048 k-points, at as many Ni atoms for the area projected on the terrace. That fit, and the mean that gives the terrace's work function, weight the thicker slabs more. The dipole is the fall in the work function from the flat terrace's, times the face's area for each period of step and the vacuum's permittivity, and is positive with its positive end outward. Each slab was cut from the bulk crystal with a centre of inversion, so that its two faces are alike, and no atom is held. Lengths are in Å, and atoms are listed from the outermost in. Neighbours are those within 2.94 Å as cut. An atom's move and the mean change in its distances to them are from the slab as cut. Its d centre is the mean energy of its filled d states, relative to the Fermi level. Its moment is that within its PAW sphere.", "known_errors": "This method missed our check against 13 measured step energies, some of which are free energies at high temperature. r²SCAN+rVV10's median error was 17% (PBEsol 11%, LDA 14%, RPBE 41%), within our mark of 20%, but only 61% of clearly different pairs came in the right order, where we asked for 80%. Its eight values on Cu, Ag, Pt and Pb were all within 20%, and two on TiN(100) within 31%. On Nb(110) it was five times the measured value, whose surface probably held oxygen. Its dipoles were 28% under the measured one on Cu(111), and 76% under on Pt(111). In PBEsol tests, steps' energies on Cu(111), Cu(100), Ru(0001), Mo(110) and Ir(111) stayed within ±1.5% in slabs 16 to 24 Å thick. Al's were up to 17% higher at 18 Å than at 24 Å with a denser k-mesh and wider smearing, and their dipoles were up to 3.5 times as large, or of the other sign. From 24 to 36 Å, four of Al's then stayed within ±3%, though their dipoles still moved by 10 to 28%. One on Ir(110) varied by ±9% from 18 to 30 Å, one on Pb(100) by ±10% from 18 to 24 Å, and one on Pb(111) by ±13% from 18 to 36 Å. On wide terraces of Cu and Ag, a k-mesh 1.7 times as dense each way moved them by 1 to 3%. Relaxing in each method moved those on Cu, Ru, Mo and TiN(100) by at most 0.5%. None of 13 steps found a lower structure when shaken in a cell twice as long.", "step_energy_meV_per_period": {"r²SCAN+rVV10": 182, "PBEsol": 208, "RPBE": 159, "LDA": 218}, "step_energy_meV_per_ang": {"r²SCAN+rVV10": 74.3, "PBEsol": 84.8, "RPBE": 63.2, "LDA": 90.1}, "agreement": "The methods agree on its sign, and their range is 31% of their mean.", "changes_in_PBEsol's_energy_per_period_in_numerical_checks": {"a slab about 13 Å thick in place of 18": "+2 meV (1%)", "a k-mesh about 1.25 times as coarse each way": "+0 meV (0%)", "the two flat slabs of the nearest thicknesses in place of the line through all": "+1 meV (1%)"}, "vicinal_face's_surface_energy_J_per_m2": {"r²SCAN+rVV10": 2.926, "PBEsol": 2.732, "RPBE": 2.034, "LDA": 2.967}, "vicinal_face's_work_function_eV": {"PBEsol": 4.93, "RPBE": 4.59, "LDA": 5.21}, "step_dipole_debye_per_period": {"PBEsol": 0.069, "RPBE": 0.069, "LDA": 0.066}, "left_out": "That work function and the dipole aren't given in r²SCAN+rVV10, where the runs met their tolerance on the energy before the densities had settled enough for those.", "change_in_PBEsol's_dipole_on_the_thinner_slab": "+0.004 debye (5%)", "in_PBEsol": {"missing_neighbours_per_period_beyond_the_terraces'": 1.0, "estimate_from_the_terrace's_energy_and_square_roots_of_neighbour_counts_meV_per_period": 258, "fall_in_the_step's_energy_by_relaxation_meV_per_period": 36, "slab": {"face": "(7 -1 1)", "atoms": {"Ni": 36}, "thickness_in_the_terrace's_layers": 10.3, "cell_ang": [[2.448, 0.0, 0.0], [1.224, 8.741, 0.0], [0.0, 0.0, 29.0]], "upper_face's_atoms_that_lack_neighbours": ["Ni at 2.45 6.99 22.87; 7 neighbours; moved by +0.00 -0.04 -0.11; bonds -1.9%; d centre -1.67 eV; 0.74 μB", "Ni at 2.45 4.63 22.43; 8 neighbours; moved by +0.00 +0.00 -0.07; bonds -1.2%; d centre -1.72 eV; 0.73 μB", "Ni at 2.45 2.24 21.98; 8 neighbours; moved by +0.00 +0.02 -0.03; bonds -1.1%; d centre -1.72 eV; 0.73 μB", "Ni at 1.22 8.60 21.60; 10 neighbours; moved by +0.00 +0.03 +0.07; bonds -0.1%; d centre -1.89 eV; 0.67 μB"]}}, "terrace's_surface_energy_J_per_m2": {"r²SCAN+rVV10": 2.846, "PBEsol": 2.628, "RPBE": 1.96, "LDA": 2.857}, "terrace's_work_function_eV": {"r²SCAN+rVV10": 5.08, "PBEsol": 5.05, "RPBE": 4.71, "LDA": 5.33}, "bulk_lattices_ang": {"r²SCAN+rVV10": {"a": 3.47}, "PBEsol": {"a": 3.462}, "RPBE": {"a": 3.554}, "LDA": {"a": 3.426}}, "bulk_moments_muB": {"r²SCAN+rVV10": 0.73, "PBEsol": 0.63, "RPBE": 0.66, "LDA": 0.6}, "run_times": ["r²SCAN+rVV10 fit of a bulk lattice, in VASP (1 atoms): 470 s on 16 vCPUs (AMD EPYC).", "PBEsol fit of a bulk lattice, in VASP (1 atoms): 123 s on 16 vCPUs (AMD EPYC).", "RPBE fit of a bulk lattice, in VASP (1 atoms): 62 s on 16 vCPUs (Intel Xeon).", "LDA fit of a bulk lattice, in VASP (1 atoms): 122 s on 16 vCPUs (AMD EPYC).", "PBEsol relaxation of a slab, in VASP (36 atoms): 998 s on 32 vCPUs (Intel Xeon).", "r²SCAN+rVV10 single point of a slab, in VASP (36 atoms): 11,024 s on 32 vCPUs (AMD EPYC).", "PBEsol relaxation of a slab, in VASP, 12 runs (5 to 26 atoms): 201 to 2,335 s each on 16 vCPUs (AMD EPYC, Intel Xeon).", "r²SCAN+rVV10 single point of a slab, in VASP, 12 runs (5 to 15 atoms): 749 to 16,497 s each on 16 vCPUs (AMD EPYC, Intel Xeon).", "PBEsol single point of a slab, in VASP, 2 runs (36 atoms): 1,866 to 2,371 s each on 32 vCPUs (AMD EPYC).", "PBEsol single point of a slab, in VASP, 16 runs (5 to 26 atoms): 208 to 4,193 s each on 16 vCPUs (AMD EPYC, Intel Xeon).", "RPBE single point of a slab, in VASP (36 atoms): 3,170 s on 32 vCPUs (AMD EPYC).", "RPBE single point of a slab, in VASP, 16 runs (5 to 15 atoms): 253 to 4,402 s each on 16 vCPUs (AMD EPYC, Intel Xeon).", "LDA single point of a slab, in VASP (36 atoms): 2,147 s on 32 vCPUs (AMD EPYC).", "LDA single point of a slab, in VASP, 16 runs (5 to 15 atoms): 272 to 4,782 s each on 16 vCPUs (AMD EPYC, Intel Xeon)."]}